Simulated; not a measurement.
{"formula": "Sr4CaS5", "space_group": "I4/mmm", "property": "Seebeck coefficient against doping and temperature", "of": {"carriers": "holes"}, "method": {"name": "Boltzmann equation at a constant relaxation time, on HSE06's bands with spin–orbit coupling, as our own script fitted them to its levels and r²SCAN's", "program": "The DFT code and BoltzTraP2 26.3.1", "known_error": "In our only tests with gaps over 1 eV in r²SCAN, on three oxides and TiCoSb, whose gaps reach 2.2 eV, it fell short of all 14 measured coefficients, typically by a third. Our checks add no k-points between the lines that a note describes, so a value can occasionally be off by several times what they show, above all where many bands cross near an edge, as in a supercell."}, "notes": ["Each mass is that of one parabolic band with as many holes and the same conductivity or Seebeck coefficient.", "The values without an axis are for grains of all orientations side by side.", "While one sign of carrier conducts, the coefficient depends on how the relaxation time changes with energy, and not on its length. The second set of values has scattering in proportion to the density of states, which in doped crystals missed measurements by more, nearly always falling short, and sometimes had the wrong sign.", "Doping only moves the Fermi level in the static crystal's bands, which is crude at 10²¹ per cm³. Phonon drag and polarons are left out, and whether the crystal can be so doped or so heated isn't calculated.", "The remaining notes are on the crystal's structure and ground state.", "The gap in r²SCAN+rVV10 is typically 20 to 30% too narrow, by our tests."], "caution": "Some of these results are doubtful; see the notes after them.", "structure": {"cell": {"a": 4.214, "c": 29.733}, "sites": [["Sr", "4e", 0, 0, 0.199], ["Sr", "4e", 0, 0, 0.4017], ["Ca", "2a", 0, 0, 0], ["S", "2b", 0, 0, 0.5], ["S", "4e", 0, 0, 0.0969], ["S", "4e", 0, 0, 0.3004]], "relaxed_in": "r²SCAN+rVV10", "starting_structure": "a calculated one from the Alexandria database"}, "values": {"net_doping_per_cm3": [1e+18, 1e+19, 1e+20, 1e+21], "seebeck_coefficient_microvolt_per_K": {"300 K": [530, 334, 158, 57], "600 K": [643, 445, 256, 110], "900 K": [713, 516, 322, 155]}, "seebeck_coefficient_with_scattering_by_density_of_states_microvolt_per_K": {"300 K": [466, 272, 101, 24], "600 K": [567, 370, 183, 52], "900 K": [630, 432, 240, 81]}, "seebeck_coefficient_by_axis_microvolt_per_K": {"a": {"300 K": [532, 336, 161, 59], "600 K": [647, 449, 260, 112], "900 K": [717, 519, 325, 157]}, "c": {"300 K": [525, 328, 150, 50], "600 K": [632, 434, 245, 103], "900 K": [702, 505, 311, 149]}}, "conductivity_over_relaxation_time_1e18_per_ohm_m_s": {"300 K": [0.029, 0.29, 2.7, 22], "600 K": [0.025, 0.25, 2.4, 21], "900 K": [0.022, 0.22, 2.2, 20]}, "conductivity_over_relaxation_time_by_axis_1e18_per_ohm_m_s": {"a": {"300 K": [0.032, 0.32, 2.9, 25], "600 K": [0.028, 0.28, 2.7, 24], "900 K": [0.025, 0.25, 2.5, 23]}, "c": {"300 K": [0.025, 0.24, 2.2, 15], "600 K": [0.02, 0.19, 1.9, 15], "900 K": [0.017, 0.17, 1.6, 14]}}, "fermi_level_below_the_valence_band_top_eV": {"300 K": [-0.09, -0.03, 0.05, 0.21], "600 K": [-0.25, -0.13, 0.0, 0.19], "900 K": [-0.44, -0.26, -0.07, 0.16]}, "conductivity_mass_in_electron_masses": {"300 K": [0.96, 0.96, 1.0, 1.3], "600 K": [1.1, 1.1, 1.2, 1.4], "900 K": [1.3, 1.3, 1.3, 1.4]}, "seebeck_mass_in_electron_masses": {"300 K": [1.3, 1.3, 1.4, 1.9], "600 K": [1.6, 1.6, 1.7, 2.0], "900 K": [1.8, 1.8, 1.9, 2.1]}, "highest_power_factor_over_relaxation_time_1e10_W_per_m_K2_s": {"300 K": 7.6, "600 K": 25, "900 K": 47}, "doping_at_that_power_factor_per_cm3": {"300 K": 6e+20, "600 K": 1e+21, "900 K": 1e+21}, "seebeck_coefficient_at_that_power_factor_microvolt_per_K": {"300 K": 77, "600 K": 110, "900 K": 155}, "with_a_coefficient_of_at_least_100_microvolt_per_K": {"highest_power_factor_over_relaxation_time_1e10_W_per_m_K2_s": {"300 K": 7.3}, "doping_at_that_power_factor_per_cm3": {"300 K": 3e+20}, "seebeck_coefficient_at_that_power_factor_microvolt_per_K": {"300 K": 101}}, "gap_of_these_bands_eV": 3.38}, "ground_state": {"method": "r²SCAN+rVV10", "program": "dft", "energy_above_hull_meV_per_atom": 15, "magnetic_order": "none"}, "notes_on_the_results": {"notes": ["The bands are r²SCAN's, corrected by a fit to HSE06's own levels at 38 k-points. Near the edges the fit misses a point that is left out of it by about 2 meV, on average.", "The bands have a gap of 3.38 eV, against a gap of 2.83 eV in r²SCAN with spin–orbit coupling.", "The sums count the calculated bands' states within 1.2 eV of the band edges, with BoltzTraP2's limit on the Fermi function's argument (fd._FD_XMAX) set to 60. For the second set, our script finds the mean squared velocity at each energy in bins of 0.005 meV, on up to eight randomly shifted k-meshes.", "BoltzTraP2 interpolated the bands from 250 k-points that symmetry leaves distinct, and misses further points near the edges by about 2 meV. The crystal's lattice planes lie up to 14.9 Å apart, so each k-point near a band edge was put on a line of 12 across the zone, at right angles to those planes. As a check, the sums were repeated with lines of half as many, and with a Fourier series that is smoother from one line to the next, each time with other random shifts. That changes the given tables of Seebeck coefficients and conductivities by 5% or less, with a coefficient's size taken as at least 86 μV/K and at most 500.", "The highest power factor is sought among the dopings of 10¹⁷ to 10²¹ per cm³ that give the coefficient the carriers' own sign, and leave the Fermi level within 0.5 eV of the gap. At 600 and 900 K it is still rising at one of those limits. At 300 K its coefficient is under 100 μV/K in size, so the carriers' own conduction of heat would leave a poor thermoelectric."]}, "run_times": {"this_property": ["r²SCAN single point, 2 runs (10 atoms): 11 s (49 k-points) and 14 s (243 k-points) on 4 vCPUs (AMD EPYC).", "r²SCAN single point with band energies, 3 runs (10 atoms, 49 k-points): from 11 s (bands at 15 k-points) to 19 s (bands at 34 k-points) on 4 vCPUs (AMD EPYC), summing to 43 s.", "r²SCAN+SOC single point with band energies, 4 runs (10 atoms, 49 k-points): from 4 s (bands at 6 k-points) to 26 s (bands at 73 k-points) on 16 vCPUs, summing to 57 s.", "Gaussian-process model of a hybrid's correction to the bands, 3 runs: 1 to 2 s each on 4 vCPUs (Intel Xeon), summing to 4 s.", "HSE06+SOC single point with band energies, 2 runs (10 atoms, 25 k-points, light settings): 31 s (bands at 14 k-points) and 1.7 min (bands at 18 k-points) on 16 vCPUs.", "r²SCAN+SOC single point with band energies (10 atoms, 49 k-points, bands at 150 k-points): 71 s on 16 vCPUs (Intel Xeon).", "BoltzTraP2, band interpolation and Boltzmann transport, 3 runs (10 atoms, 16 bands): from 27 s to 30 s (both of those: 250 irreducible k-points) on 4 vCPUs (AMD EPYC), summing to 84 s.", "Together these used 80 vCPU-minutes."]}}